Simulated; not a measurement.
{"formula": "Ti2Sn3", "space_group": "Cmce", "property": "core-level shift in X-ray photoemission", "of": {"line": "Sn 3d", "reference": "white tin, in space group 141"}, "method": {"name": "r²SCAN without spin–orbit coupling, with a core electron lifted to the Fermi level on one atom in a supercell of 80 atoms, and the valence electrons relaxed (ΔSCF). Our own script subtracts the reference crystal's result", "program": "VASP 6.6.1", "known_error": "In our tests on 43 lines of metals it missed the measured shifts by 0.3 eV on average, and Pd's and Pt's in intermetallics were about 0.6 too high."}, "notes": ["The sites of Sn are numbered as the structure lists them, and a value without a site is the mean over its atoms.", "A positive shift is a higher binding energy than the reference's. The initial-state part is from the level's depth in the ground state, and the screening part is positive where the hole is screened less well than in the reference. Satellites, vibrations and surfaces are left out.", "The level's depth is from the crystal's own cell, and the screening part from two runs of the supercell with the same settings, with the hole and without. There the hole's atom is a species of its own, and the others may have softer PAW files.", "The reference was calculated at its measured structure."], "structure": {"cell": {"a": 5.967, "b": 19.99, "c": 7.022}, "sites": [["Ti", "8e", 0.25, 0.1631, 0.25], ["Ti", "8f", 0, 0.0807, 0.5472], ["Sn", "8e", 0.25, 0.0202, 0.25], ["Sn", "8f", 0, 0.1213, 0.9263], ["Sn", "8f", 0, 0.2244, 0.5713]], "relaxed_in": "r²SCAN", "starting_structure": "a measured one from the Crystallography Open Database"}, "values": {"binding_energy_from_the_fermi_level_eV": 484.82, "binding_energy_shift_eV": -0.08, "initial_state_part_eV": -0.21, "screening_part_eV": 0.13, "binding_energy_from_the_fermi_level_by_site_eV": {"Sn1": 484.92, "Sn2": 484.78, "Sn3": 484.76}, "binding_energy_shift_by_site_eV": {"Sn1": 0.02, "Sn2": -0.12, "Sn3": -0.14}, "initial_state_part_by_site_eV": {"Sn1": -0.1, "Sn2": -0.25, "Sn3": -0.26}, "screening_part_by_site_eV": {"Sn1": 0.13, "Sn2": 0.13, "Sn3": 0.12}, "counted_from": "the Fermi level", "reference_counted_from": "the Fermi level"}, "ground_state": {"method": "r²SCAN", "program": "our DFT code", "energy_above_hull_meV_per_atom": 0, "magnetic_order": "none"}, "run_times": {"this_property": ["VASP, r²SCAN ground state with its core levels, 2 runs: 51 s (2 atoms, 4,320 k-points) and 18 min (20 atoms, 216 k-points) on 16 vCPUs.", "VASP, r²SCAN ΔSCF core-level binding energy from a ground state and a core-hole run, 4 runs: from 2.8 min (32 atoms, 3×3×3 k-mesh) to 36 min (80 atoms, 16 k-points) on 16 vCPUs, summing to 99 min.", "Together these used 31 vCPU-hours.", "Its runs, timed or not, include those on its reference."]}}